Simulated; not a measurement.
{"formula": "Mg2HgZnS4", "space_group": "I-42m", "property": "point defect", "of": {"defect": "Li on Hg's site"}, "method": {"name": "r²SCAN supercell at one k-point, searched from several starting structures in PBEsol, corrected for its size, and set against HSE06's band edges", "program": "VASP 6.6.1, with our DFT code for the band edges and the permittivity, and pydefect 0.10.1 for the correction", "known_error": "Twenty-four acceptors' levels were 0.26 eV from measured ones on average, and mostly too deep, and localised holes were up to 0.8 eV too deep; formation energies were 0.5 eV off for Schottky and Frenkel pairs, nearly all in halides, and a like calculation of neutral oxygen vacancies was 0.8 eV off."}, "notes": ["Charges from +1 to −1 were calculated, in a supercell of 48 atoms whose images lie 10.6 Å apart. There, at one mean-value k-point, away from Γ, VASP relaxed ten defect structures with PBEsol, and then, with r²SCAN, the best at each charge that the defect held. A relaxation stops, often at its first step in the second functional, once it is predicted to gain under 4 meV more in the first or 8 meV in the second, and that gain is counted. One that runs out of steps may have up to 50 meV left. The size correction (after Kumagai and Oba) uses a static permittivity of 9.2 to 9.3 by axis.", "The remaining notes are on the crystal's structure and ground state.", "The gap in r²SCAN is typically 20 to 30% too narrow, by our tests."], "caution": "Some of these results are doubtful; see the notes after them.", "structure": {"cell": {"a": 5.691, "c": 11.155}, "sites": [["Mg", "4d", 0, 0.5, 0.25], ["Hg", "2a", 0, 0, 0], ["Zn", "2b", 0, 0, 0.5], ["S", "8i", 0.2326, 0.2326, 0.374]], "relaxed_in": "r²SCAN", "starting_structure": "a calculated one from the Alexandria database"}, "values": {"host_band_gap_eV": 2.79, "stable_charges": [0, -1], "further_charges_may_be_stable": true, "transition_levels": [{"charges": "0/-1", "above_valence_band_eV": 0.63, "below_conduction_band_eV": 2.16, "kind": "hole localised at the defect"}], "formation_energy_with_fermi_level_at_valence_band_top_eV": {"+1": 1.15, "0": 1.12, "-1": 1.75}, "formation_energy_with_fermi_level_in_mid_gap_eV": 0.35, "growth_for_these_energies": {"favours_the_defect": "most", "chemical_potentials_from_elements_at_0_K_eV": {"Li": -2.27, "Hg": -0.48}, "in_equilibrium_with": ["the phases into which the crystal would decompose, in its place", "elemental S", "solid HgS from the Materials Project", "solid Li₂S from the Materials Project"]}, "unpaired_electrons": {"0": 1, "-1": 0}, "capture_of_a_carrier": {"charge_before": 0, "captures": "electron", "zero_phonon_line_eV": 2.16, "relaxation_energy_eV": 0.76, "mean_phonon_energy_meV": 28, "huang_rhys_factor": 27.6, "classical_barrier_to_nonradiative_capture_eV": 0.65, "emission_peak_if_radiative_eV": 1.4, "emission_width_at_300_K_eV": 0.49}}, "ground_state": {"method": "r²SCAN", "program": "our DFT code", "energy_above_hull_meV_per_atom": 29, "magnetic_order": "none"}, "notes_on_the_results": {"notes": ["Aligned by the mean electrostatic potential, HSE06's valence-band top lies 0.43 eV below r²SCAN's, and its conduction-band bottom 0.18 eV above r²SCAN's, whose gap is 2.18 eV with the supercell's settings. These values leave out spin–orbit coupling, which hardly changes the ground state's gap. Unless it is said below, a deep level stays put while those edges move, so its depth changes by that edge's shift.", "At the level (0/−1) the hole is localised on a single S (one with 1 Li, 2 Mg and 1 Zn neighbours). Its energy is taken from the orbital that it empties, in the distorted cell with that orbital filled, since r²SCAN would spread it out, and moves with the valence-band top from r²SCAN to HSE06. It isn't known whether the defect can turn positive, since no starting structure put a second hole into the first one's distortion.", "At a charge of −1, it has 4 S at 2.48 Å, where Hg had 4 S at 2.57 Å. At a charge of 0 the defect has the localised hole. 70% of its orbital is on one S, with 8% on another S nearby. The first S's bond to Zn, of 2.31 Å, lengthens by 0.07 Å, its 2 bonds to Mg, of 2.41 Å, lengthen by 0.09 Å, and its bond to Li, of 2.48 Å, lengthens by 0.75 Å. The S moves 0.41 Å relative to those neighbours.", "At a charge of +1 it or the atoms near it can rearrange, but the best such structure that was found misses being stable by 0.02 eV where it comes nearest: it has 4 S at 2.32 to 2.45 Å, where Hg had 4 S at 2.57 Å, and lies 0.4 Å off the site, and 2 S atoms have moved 1.0 to 1.1 Å off their sites, and two S have formed a bond of 2.12 Å.", "These energies put the crystal 29 meV per atom above its competing phases of other formulas, which is within the functional's error, so it is taken as level with them, which narrows the chemical potentials' range or fixes them.", "At a charge of 0 the defect can capture an electron from the conduction-band bottom, which frees 2.16 eV. The atoms then move, by 3.4 amu^½ Å in mass-weighted distance, and give 0.76 eV to phonons, so the emission peaks at 1.40 eV. Of that relaxation, 0.17 eV is the correction for the cell's size, mostly for the ions' polarisation beyond it. The motion and its forces are only those within the cell. By the forces that set off that motion, the phonons' mean energy is 28 meV, and so the Huang–Rhys factor is 28. That makes the band 0.34 eV wide at half its height in the cold, and 0.49 eV at 300 K. The two states' parabolas cross 0.65 eV up, which is the classical barrier to capture without light. Any error in HSE06's gap passes into these energies. Stiff modes rule the phonons' mean energy, so the Huang–Rhys factor is a lower bound. In our tests in GaN, this method's emission peaks were 0.15 to 0.9 eV too low.", "With the Fermi level less than 1.04 eV below the conduction-band bottom its energy is below zero, so it would form until it had pushed the Fermi level back.", "Only the nearest neighbours are listed, so longer bonds may be left out. HSE06 often makes so wide a gap too narrow, by a few tenths of an eV or, in the widest, by over 2 eV, so levels may lie further from one edge or both than is given, and one just inside the true gap may be missed. The edges' error also passes into the formation energies of charged states, and of those with a shallow or localised carrier."]}, "run_times": {"this_property": ["Our DFT code, r²SCAN single point (8 atoms, 75 k-points): 4 s on 4 vCPUs (AMD EPYC).", "Our DFT code, HSE06 single point (8 atoms, 75 k-points): 25 s on 16 vCPUs (AMD EPYC).", "Our DFT code, r²SCAN single point with band energies (8 atoms, 5×5×5 k-mesh, bands at 4 k-points): 6 s on 4 vCPUs (AMD EPYC).", "Our DFT code, r²SCAN DFPT Γ-point phonons, permittivity and Born charges with their ground state (8 atoms, 75 k-points, further k-points of its own for the field's response): 23 s on 16 vCPUs (AMD EPYC).", "pydefect, finite-size charge corrections, 13 runs: 2 to 4 s each on 4 vCPUs, summing to 35 s.", "Its runs, timed or not, include those on the perfect crystal, and any on an element, but not those behind its hull of competing phases."]}}